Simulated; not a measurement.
{"formula": "InAlTe2", "space_group": "I4/mcm", "property": "relaxed structure and formation energy", "method": {"name": "r²SCAN+rVV10", "program": "our DFT code", "known_error": "On compounds with a large volume per atom in our tests, it missed measured formation enthalpies by 0.06 eV per atom and volumes by 1.7% on average. Its competing phases and elements may have used any of our builds. Put on one zero, their energies agreed within 0.13 meV per atom in nine of ten, but about one magnetic run in fifty ended in another state."}, "notes": ["The hull is built from a list of measured and predicted phases of these elements, in the same method. Most of those were relaxed by a learned potential and then loosely by DFT, which in a few left the potential's cell as it was.", "The formation energy is relative to fcc In, fcc Al and trigonal Te.", "Our list of phases has no other structure of this formula, so none was compared."], "caution": "Some of these results are doubtful; see the notes after them.", "structure": {"cell": {"a": 8.495, "c": 6.717}, "sites": [["In", "4a", 0, 0, 0.25], ["Al", "4b", 0, 0.5, 0.25], ["Te", "8h", 0.1695, 0.6695, 0]], "relaxed_in": "r²SCAN+rVV10", "before_relaxation": {"source": "a calculated one, made by putting other elements into a structure from the Materials Project or the Crystallography Open Database and relaxing it with the learned potential PET-OMat", "space_group": "I4/mcm", "cell": {"a": 8.659, "c": 6.779}, "sites": [["In", "4a", 0, 0, 0.25], ["Al", "4b", 0, 0.5, 0.25], ["Te", "8h", 0.1678, 0.6678, 0]]}}, "values": {"formation_energy_eV_per_atom": -0.451, "energy_above_hull_meV_per_atom": 0, "cohesive_energy_eV_per_atom": 3.3, "band_gap_eV": 0.05, "gap_is_direct": false, "least_direct_gap_eV": 0.1, "density_g_per_cm3": 5.44, "volume_Å3_per_atom": 30.29, "magnetic_order": "none", "formation_energy_with_spin_orbit_eV_per_atom": -0.439, "band_gap_with_spin_orbit_eV": 0.0, "states_at_fermi_level_with_spin_orbit_per_eV_per_atom": 0.006, "dimensions_of_bonding": 3, "is_polar": false, "nearest_neighbours_Å": {"Al–Te": 2.64, "In–In": 3.36}, "neighbours": {"In": "2 In at 3.36 Å and 8 Te at 3.57 Å", "Al": "4 Te at 2.64 Å [AlTe₄ tetrahedron, angles 101 to 114°]", "Te": "2 Al at 2.64 Å (79° apart) and 4 In at 3.57 Å"}, "shortest_distances_of_other_pairs_Å": {"Al–Al": 3.36}, "lowest_mixture_of_other_formulas": [{"formula": "Al7Te10", "space_group": "R32", "share_of_atoms": 0.607, "formation_energy_eV_per_atom": -0.52, "structure_is_from": "the Materials Project"}, {"formula": "In4Te3", "space_group": "Pnnm", "share_of_atoms": 0.333, "formation_energy_eV_per_atom": -0.377, "structure_is_from": "the Materials Project"}, {"formula": "In", "share_of_atoms": 0.059}], "energy_above_that_mixture_meV_per_atom": -10}, "notes_on_the_results": {"notes": ["A learned potential took the relaxation's first steps, and DFT finished it. Its relaxation looked for no distortion of lower symmetry, except any that an order of spins or orbitals brings. A separate calculation of its harmonic phonons, in the same method, gave an imaginary mode. That may mean that the crystal would distort at 0 K, but in a metal or a magnet it can also be only an error of that calculation. These values are for the structure as given.", "The values with spin–orbit coupling rest on a further run, with no atom moved. All the others leave it out. In our tests on six compounds, our DFT code and VASP differed by 0.01 eV per atom on average in the coupling's effect on the formation energy. The states at the Fermi level that it has with the coupling are averaged over about 0.1 eV, and the mesh of k-points doesn't resolve so few.", "With a gap as narrow as this crystal's, r²SCAN+rVV10 can put the wrong valley lowest, as it does in Ge.", "Through its 8 Te, In shares faces with 2 In, edges with 4 In and 4 Al, and corners with 8 In and 8 Al. Through its 4 Te, Al shares edges with 4 In and 2 Al, and corners with 8 In.", "The relaxed crystal is itself among the listed phases, one from Alexandria.", "No moments survive from a start with parallel spins.", "The band gap is indirect, from a point near k = (0, 0, 0.67) to the zone-boundary point k = (1, 0, 0). The least direct gap lies at the zone-boundary point k = (1, 0, 0). Here k is in the reciprocal axes of the conventional cell.", "With spin–orbit coupling any gap is at most 0.05 eV.", "In r²SCAN+rVV10, a gap as narrow as this crystal's is often half the real one, or less."]}, "run_times": {"relaxation_and_ground_state": ["The learned potential PET-MAD, first guess at the structure, which DFT may not use (8 atoms): 11 s on 4 vCPUs (Intel Xeon).", "Our DFT code, r²SCAN+rVV10 single point, 4 runs (8 atoms): from 5 s (192 k-points, light settings) to 23 s (45 k-points, spin-polarised) on 4 vCPUs (AMD EPYC), summing to 50 s.", "Our DFT code, r²SCAN+rVV10 relaxation (8 atoms, 96 k-points, 7 steps): 9 s on 4 vCPUs (AMD EPYC 9R45).", "Our DFT code, r²SCAN+rVV10 relaxation, 2 runs (8 atoms): 6 s (192 k-points, 5 steps) and 14 s (360 k-points, 3 steps) on 16 vCPUs.", "Our DFT code, r²SCAN+rVV10 single point with band energies, 2 runs (8 atoms, 192 k-points): 13 s (bands at 14 k-points) and 38 s (bands at 95 k-points) on 4 vCPUs.", "Our DFT code, r²SCAN+rVV10+SOC single point with band energies (8 atoms, 5×5×5 k-mesh, bands at 11 k-points): 7 s on 16 vCPUs (AMD EPYC).", "Our DFT code, r²SCAN+rVV10+SOC single point with density of states (8 atoms, 5×5×5 k-mesh, 10×10×10 k-mesh for the density of states): 68 s on 16 vCPUs (AMD EPYC).", "Together these used 33 vCPU-minutes."]}}